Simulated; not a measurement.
{"formula": "CaZn3O4", "space_group": "Cm", "property": "point defect", "of": {"defect": "interstitial Zn"}, "method": {"name": "HSE06 supercell at one k-point, with the atoms held where r²SCAN left them after a search in PBEsol, and corrected for its size", "program": "VASP 6.6.1, with our DFT code for the band gap and the permittivities, and pydefect 0.10.1 for the correction"}, "notes": ["Charges from +2 to 0 were calculated, in a supercell of 72 atoms whose images lie 10.1 Å apart. There, at one mean-value k-point, away from Γ, VASP relaxed six defect structures with PBEsol, and then, with r²SCAN, the best at each charge that the defect held. A relaxation stops, often at its first step in the second functional, once it is predicted to gain under 4 meV more in the first or 8 meV in the second, and that gain is counted. One that runs out of steps may have up to 50 meV left. The size correction (after Kumagai and Oba) uses a static permittivity of 8.8 to 9.5 by axis.", "Only its likeliest places were calculated, so a lower one may have been missed. Only the nearest neighbours are listed, so longer bonds may be left out.", "The remaining notes are on the crystal's structure and ground state.", "The gap of an oxide of Zn, Cd, In or tetravalent Sn in r²SCAN is often half the real one."], "caution": "Some of these results are doubtful; see the notes after them.", "structure": {"cell": {"a": 12.103, "b": 3.374, "c": 5.784, "beta": 117.89}, "sites": [["Ca", "2a", 0, 0, 0], ["Zn", "2a", 0.2402, 0, 0.8913], ["Zn", "2a", 0.5006, 0, 0.4877], ["Zn", "2a", 0.7557, 0, 0.4133], ["O", "2a", 0.0552, 0, 0.6887], ["O", "2a", 0.3087, 0, 0.2922], ["O", "2a", 0.5742, 0, 0.2545], ["O", "2a", 0.7935, 0, 0.7895]], "relaxed_in": "r²SCAN", "starting_structure": "a calculated one from the Alexandria database"}, "values": {"host_band_gap_eV": 3.02, "stable_charges": [2, 1, 0], "further_charges_may_be_stable": true, "transition_levels": [{"charges": "+2/+1", "above_valence_band_eV": 2.85, "below_conduction_band_eV": 0.17, "kind": "shallow donor"}, {"charges": "+1/0", "above_valence_band_eV": 2.98, "below_conduction_band_eV": 0.04, "kind": "shallow donor"}]}, "ground_state": {"method": "r²SCAN", "program": "our DFT code", "energy_above_hull_meV_per_atom": 100, "magnetic_order": "none"}, "notes_on_the_results": {"notes": ["VASP then ran HSE06 on two of the defect's structures and on the perfect cell, with the atoms held. Those are the states that were stable in r²SCAN or might become so, and the hybrid hasn't tested any other charge. The valence-band top is the perfect cell's highest level, moved by r²SCAN's step from its k-point to the true top, and the gap of 3.0 eV is HSE06's by our DFT code.", "As the Fermi level rises through the gap, the defect's charge goes from +2 to +1, then 0. (+2/+1) is shallow: no deeper state of its electron was found, and a hydrogen-like model with a calculated band mass of 0.26 free-electron masses binds it by roughly 0.17 eV. (+1/0) is shallow: no deeper state of its electron was found, and a hydrogen-like model with a calculated band mass of 0.26 free-electron masses binds it by roughly 0.043 eV. No negative state was found to be stable in the gap.", "Counting from the valence-band top, the study from r²SCAN's energies, in the same gap, has (+2/+1) shallow, about 0.17 eV from the conduction-band bottom by a hydrogen-like model; (+1/0) shallow, about 0.043 eV from the conduction-band bottom by a hydrogen-like model.", "At a charge of +2, it has 5 O at 1.99 to 2.24 Å and 1 Zn at 2.41 Å.", "In HSE06 some of the charge is in a band at a charge of +1, so that state is left out.", "No run was made at a negative charge, since the search stops where PBEsol shows no level of the defect's own for more electrons, so such a state isn't ruled out.", "These further numbers aren't settled. A state at a charge of +1 isn't counted, since some of the charge is in a band. If it is counted, then by HSE06's own states, at +2 and +1, (+2/+1) lies 0.14 eV below the conduction-band bottom. The energy of so spread an electron depends on the cell. At its one k-point, the perfect crystal's lowest empty level lies 0.75 eV above the conduction-band bottom, and the electron gains up to 0.14 eV by exchange with itself.", "A shallow level's depth isn't the hybrid's own, since the model takes its mass and permittivity from the study in r²SCAN. HSE06 often makes so wide a gap too narrow, by a few tenths of an eV or, in the widest, by over 2 eV, so levels may lie further from one edge or both than is given, and one just inside the true gap may be missed.", "The remaining notes are on the crystal's structure and ground state.", "Learned potentials relaxed some other structures of this formula and put them higher, and DFT didn't calculate them, so one may still be lower."], "on_the_method": {"known_error": "This sort of defect wasn't checked systematically, but donors' levels deeper than 0.1 eV were 0.3 eV from measured ones on average, and anion vacancies' 0.5 eV."}}, "run_times": {"this_property": ["Our DFT code, r²SCAN single point (8 atoms, 96 k-points): 8 s on 4 vCPUs (AMD EPYC).", "Our DFT code, HSE06 single point with band energies (8 atoms, 108 k-points, bands at 1 k-point): 39 s on 16 vCPUs (AMD EPYC).", "Our DFT code, r²SCAN single point with band energies (8 atoms, 225 k-points, bands at 4 k-points): 11 s on 4 vCPUs (AMD EPYC).", "Our DFT code, r²SCAN DFPT Γ-point phonons, permittivity and Born charges with their ground state (8 atoms, 135 k-points, further k-points of its own for the field's response): 37 s on 16 vCPUs (AMD EPYC).", "pydefect, finite-size charge corrections, 7 runs: 2 s each on 4 vCPUs (Intel Xeon), summing to 14 s.", "Its runs, timed or not, include those on the perfect crystal, and the semilocal search for the defect's structures."]}}